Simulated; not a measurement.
{"formula": "Ca3ScZn4", "space_group": "P4/mmm", "property": "optical response and colour of a metal", "method": {"name": "r²SCAN", "program": "dft", "known_error": "In our tests on 21 metals, its reflectance near 633 nm missed the measured one by 4 percentage points in the median, but by 19 to 28 in copper, TiN and AuAl₂, and in an earlier test by 38 in VN."}, "notes": ["The spectrum is that of independent particles, without local fields or spin–orbit coupling. The free electrons' damping isn't calculated, but taken as 0.1 eV. The transitions between bands are smeared by 0.1 eV, and their lifetimes, which would smooth peaks and dips, are left out.", "A reflectance is a flat surface's at normal incidence, and the colour is that of its mirror reflection in daylight. They and ε are means over polarisations. The film is free-standing and has that mean ε, and the sunlight is AM1.5G. The sphere is far smaller than the wavelength, and a value for a range is a mean over photon energy. The dip is the lowest clear local minimum from 390 to 750 nm, and its place is only rough.", "The lowest plasmon is taken as the first energy at which ε₁ rises through zero with an ε₂ under 2, or under 5 if that zero is sharp. The strongest peak of energy loss can lie far higher. Over 8 eV ε₁ often grazes zero, so the plasmon can be many eV wide, and another zero could have counted. Its energy hasn't been tested against measurement."], "structure": {"cell": {"a": 3.55, "c": 14.378}, "sites": [["Ca", "1a", 0, 0, 0], ["Ca", "2g", 0, 0, 0.2608], ["Sc", "1b", 0, 0, 0.5], ["Zn", "2h", 0.5, 0.5, 0.1282], ["Zn", "2h", 0.5, 0.5, 0.4003]], "relaxed_in": "r²SCAN", "starting_structure": "a calculated one from the Alexandria database"}, "values": {"unscreened_plasma_energy_of_free_electrons_eV": 4.6, "least_unscreened_plasma_energy_over_polarisations_eV": 3.13, "polarisation_of_plasmon_and_onset": "across c", "lowest_plasmon_eV": 11.99, "interband_onset_eV": null, "reflectance_percent": {"450 nm": 51, "550 nm": 48, "633 nm": 49, "650 nm": 52}, "permittivity_at_633_nm": {"ε1": -2.9, "ε2": 8.2}, "dip_in_reflectance": {"wavelength_nm": 600, "reflectance_percent": 45}, "interband_ε2": {"0.5 eV": 69, "0.75 eV": 48, "1 eV": 17, "1.25 eV": 12, "1.5 eV": 11, "2 eV": 8.3, "3 eV": 7.8, "5 eV": 4.5}, "plasmonic_quality_−ε1/ε2_at_633_nm": 0.35, "colour_CIELAB": {"L*": 74, "a*": 1, "b*": -3, "C*": 4}, "sunlight_absorbed_by_an_opaque_piece_percent": 36, "daylight_through_a_10_nm_film_percent": 39, "width_of_hyperbolic_range_eV": 0.0, "absorption_of_a_small_sphere_in_water_um2_per_um3": {"400 to 700 nm": 28, "700 to 1350 nm": 7.3}, "mean_interband_ε2_from_800_to_2500_nm": 28}, "ground_state": {"method": "r²SCAN", "program": "dft", "energy_above_hull_meV_per_atom": 26, "magnetic_order": "none"}, "notes_on_the_results": {"notes": ["The free electrons' plasma energy is 4.60 eV (5.2 across c and 3.1 along c). The plasmon is given for light polarised across c, where the crystal conducts best. With the transitions between bands, the lowest plasmon lies at 11.99 eV, where that polarisation's ε₁ rises through zero and ε₂, with the free electrons' part, is 0.23.", "Up to 8 eV, the mean ε₂ of the transitions between bands has local peaks of 11 at 2.4 eV and 2.7 at 7.7 eV. For light polarised across c, the ε₂ of the transitions between bands is already over 1 at 0.3 eV, the lowest energy that is looked at, so no onset is given. A clear window, in which it stays under 1 just above the plasmon, is looked for only where the plasmon lies under 5 eV.", "At 633 nm, depending on the polarisation, it reflects 47% across c and 51% along c, a contrast of 4 points.", "Between 0.5 and 5 eV, a small sphere of it in water absorbs with its most prominent peak at 1.94 eV, where its cross-section for each volume is 26 μm² per μm³ and ε is −4.2 + 6.4i for the polarisation that absorbs most. By 5 eV that cross-section has risen further, to 110. The sphere's plasmon needs ε₁ near −3.5 and a small ε₂.", "From 3.64 eV to 3.73 eV, ε₁ is negative for one polarisation and positive for another, and that is the widest of several such stretches. But to count as hyperbolic it has to be larger in size than ε₂ in both, and no such range is 0.05 eV wide. Within that stretch it comes nearest at 3.68 eV, where ε is −2.5 + 5.5i across c and 0.14 + 6.2i along c."]}, "run_times": {"this_property": ["r²SCAN single point with independent-particle optics (8 atoms, 324 k-points, 162-point k-mesh for the optics, 120 bands, k·p interpolation between the k-points): 66 s on 4 vCPUs (AMD EPYC)."]}}